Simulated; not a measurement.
{"formula": "ZrMnAs", "space_group": "Pnma", "property": "magnetic ground state among collinear orders", "method": {"name": "r²SCAN", "program": "dft", "known_error": "On metals of V to Ni other than oxides and halides in our tests, it told rightly whether a magnet has a net moment or is an antiferromagnet in 82 of 96, made strong magnets' net moments 14% too large on average, and gave moments to 13 of 22 that have no magnetic order. Its competing phases and elements may have used any of our builds. Put on one zero, their energies agreed within 0.13 meV per atom in nine of ten, but about one magnetic run in fifty ended in another state."}, "notes": ["The moments are spins alone, and a site's is that within a sphere whose radius is about 0.4 of its atom's shortest bond.", "Plain r²SCAN's moments in the antiferromagnetic metals that we tested were about right where the measured ones are large, but 1 to 2 μB too high where those are about 2 μB or less. Plain r²SCAN also gives moments, small or large, to many metals that have no magnetic order.", "r²SCAN's large moments on Mn made several metals' volumes over 5% too large in our tests."], "caution": "Some of these results are doubtful; see the notes after them.", "values": {"magnetic_order": "antiferromagnetic", "kind_of_order_is_decided_in_this_method": true, "net_moment_μB_per_formula_unit": 0.0, "site_moments_μB": {"Mn": [3.19, -3.19]}, "list_of_orders": [{"order": "the ground state's order (spins opposed in none of the Mn–Mn pairs at 2.76 Å and all at 4.47 Å)", "energy_meV_per_magnetic_atom": -14.1}, {"order": "parallel spins", "energy_meV_per_magnetic_atom": 0}, {"order": "spins opposed in none of the Mn–Mn pairs at 2.76 Å and half at 4.47 Å", "energy_meV_per_magnetic_atom": 13.4}, {"order": "spins opposed in half of the Mn–Mn pairs at 2.76 Å and half at 4.47 Å", "energy_meV_per_magnetic_atom": 20}, {"order": "spins opposed in all of the Mn–Mn pairs at 2.76 Å and half at 4.47 Å", "energy_meV_per_magnetic_atom": 47}]}, "structure": {"cell": {"a": 6.675, "b": 3.776, "c": 7.886}, "sites": [["Zr", "4c", 0.0358, 0.25, 0.171], ["Mn", "4c", 0.1368, 0.25, 0.5595], ["As", "4c", 0.2621, 0.25, 0.8672]], "relaxed_in": "r²SCAN", "starting_structure": "a calculated one, made by putting other elements into a structure from the Materials Project or the Crystallography Open Database and relaxing it with the learned potential PET-OMat"}, "ground_state": {"method": "r²SCAN", "program": "dft", "energy_above_hull_meV_per_atom": 21}, "notes_on_the_results": {"notes": ["By their coarse meshes of k-points, the list's energies can be several meV off.", "Spins are parallel out to 3.78 Å, and opposed in all of the Mn–Mn pairs at 4.49 Å and in all at 4.63 Å. The spins form (100) layers 1.5 to 1.8 Å apart, two up and two down.", "This is the lowest state found from 14 collinear starts. The list's distances and energies, per Mn, are from rougher runs with fewer k-points, on the structure relaxed from parallel spins. With the two compared states relaxed and with the full k-points, this state lies 28 meV per Mn below parallel spins. The list leaves out further states, from +71 up.", "This order ends lower than in the list, after a relaxation that shifts atoms by up to 0.05 Å."]}}